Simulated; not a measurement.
{"formula": "CsMgPO4·6H2O", "space_group": "P6_3mc", "property": "electronic permittivity and Born charges", "method": {"name": "HSE06 perturbation theory, with the ions held, on the structure from r²SCAN+rVV10", "program": "dft", "known_error": "In our tests of HSE06 on 19 crystals without moments, the electronic permittivity was typically 2% from the measured one, and at worst 35% too low, but no tested crystal was molecular or hydrogen-bonded."}, "notes": ["The indices and the reflectance, at normal incidence, hold well below the gap and above the vibrations, and the polarisability is by Clausius and Mossotti's relation. A single permittivity is a mean over directions, and the single index and the reflectance follow from the mean electronic permittivity. The principal indices are listed lowest first, and the birefringence is their spread.", "Tensors have x along a and y in the plane of a and b, and a Born tensor is that of the atom at its site's listed position, with a row for each direction of the field. An element's sites are numbered in the structure's order.", "The structure's stability wasn't tested in HSE06.", "The remaining notes are on the crystal's structure and ground state.", "The gap in r²SCAN+rVV10 is typically 20 to 30% too narrow, by our tests."], "structure": {"cell": {"a": 6.8, "c": 12.026}, "sites": [["Cs", "2b", "1/3", "2/3", -0.0049], ["Mg", "2b", "1/3", "2/3", 0.3807], ["H", "6c", 0.116, 0.884, 0.4264], ["H", "6c", 0.1626, 0.8374, 0.5516], ["H", "12d", 0.0195, 0.393, 0.7439], ["P", "2a", 0, 0, 0.2219], ["O", "2a", 0, 0, 0.3503], ["O", "6c", 0.124, 0.876, 0.6805], ["O", "6c", 0.186, 0.814, 0.4722], ["O", "6c", 0.4801, 0.5199, 0.2838]], "relaxed_in": "r²SCAN+rVV10", "starting_structure": "a measured one from the Crystallography Open Database"}, "values": {"electronic_permittivity": 2.25, "refractive_index": 1.5, "principal_refractive_indices": [1.497, 1.497, 1.508], "birefringence": 0.011, "reflectance_below_the_gap": 0.04, "electronic_polarisability_Å3_per_formula_unit": 16.9, "electronic_permittivity_tensor": [[2.24, 0, 0], [0, 2.24, 0], [0, 0, 2.27]], "born_charges_e": [{"site": "Cs", "mean": 1.29, "tensor": [[1.32, 0, 0], [0, 1.32, 0], [0, 0, 1.25]]}, {"site": "Mg", "mean": 2.06, "tensor": [[2.14, 0, 0], [0, 2.14, 0], [0, 0, 1.9]]}, {"site": "H1", "mean": 0.66, "tensor": [[0.75, -0.24, 0.45], [-0.24, 0.48, -0.26], [0.53, -0.31, 0.77]]}, {"site": "H2", "mean": 0.73, "tensor": [[0.36, 0, -0.35], [0, 0.36, 0.2], [-0.3, 0.17, 1.46]]}, {"site": "H3", "mean": 0.67, "tensor": [[0.85, -0.45, -0.29], [-0.53, 0.73, 0.35], [-0.23, 0.26, 0.44]]}, {"site": "P", "mean": 3.26, "tensor": [[3.3, 0, 0], [0, 3.3, 0], [0, 0, 3.19]]}, {"site": "O1", "mean": -1.78, "tensor": [[-1.34, 0, 0], [0, -1.34, 0], [0, 0, -2.66]]}, {"site": "O2", "mean": -1.78, "tensor": [[-2.07, 0.39, 0.18], [0.39, -1.62, -0.11], [0.3, -0.17, -1.66]]}, {"site": "O3", "mean": -1.3, "tensor": [[-1.18, 0.09, 0.04], [0.09, -1.07, -0.02], [-0.05, 0.03, -1.66]]}, {"site": "O4", "mean": -1.26, "tensor": [[-1.21, -0.3, 0.06], [-0.3, -1.56, -0.04], [0.07, -0.04, -1.0]]}]}, "ground_state": {"method": "r²SCAN+rVV10", "program": "dft", "energy_above_hull_meV_per_atom": 0, "magnetic_order": "none"}, "run_times": {"this_property": ["HSE06 single point (50 atoms, 18 k-points): 2.1 min on 16 vCPUs (Intel Xeon).", "HSE06 DFPT permittivity and Born charges with their ground state (50 atoms, 18 k-points, further k-points of its own for the field's response): 2.5 min on 32 vCPUs (Intel Xeon).", "Together these used 1.9 vCPU-hours."]}}